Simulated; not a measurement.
{"formula": "PbTc(PO4)2", "space_group": "C2/m", "property": "effective masses", "method": {"name": "r²SCAN without spin–orbit coupling or phonons, as the bare bands' conductivity masses, averaged over each edge's carriers at 300 K", "program": "The DFT code and BoltzTraP2 26.3.1"}, "notes": ["A carrier's mass is the harmonic mean over directions.", "The distance to the next band is the least at one k-point, among the states within 0.1 eV of the edge.", "The masses are averaged over magnetic domains.", "Spin–orbit coupling on its heavy atoms can change the masses markedly.", "The moments are held in their order, which a real crystal may have lost at 300 K. Another order, even of nearly the same energy, can halve or double a heavy mass.", "Values are capped at 50 mₑ. A heavier mass is only rough, and the interpolation's noise can make it far too light.", "The remaining notes are on the crystal's structure and ground state.", "r²SCAN can choose the wrong magnetic order, or give one to a crystal that really has none."], "caution": "Some of these results are doubtful; see the notes after them.", "values": {"electron_mass_mₑ": 6.9, "electron_masses_by_direction_mₑ": {"along c": 4.8, "along b": 7.1, "normal to the bc plane": 12}, "electron_density_of_states_mass_mₑ": 5.1, "effective_density_of_conduction_states_at_300_K_per_cm3": 2.8e+20, "distance_to_the_next_conduction_band_of_its_spin_eV": 0.22, "hole_mass_mₑ": 5.2, "hole_masses_by_direction_mₑ": {"along a": 2.7, "along b": 4.8, "normal to the ab plane": "over 50"}, "hole_density_of_states_mass_mₑ": 6.8, "effective_density_of_valence_states_at_300_K_per_cm3": 4.5e+20, "distance_to_the_next_valence_band_of_its_spin_eV": 0.18}, "structure": {"cell": {"a": 8.107, "b": 5.237, "c": 7.5, "beta": 93.1}, "sites": [["Pb", "2a", 0, 0, 0], ["Tc", "2c", 0, 0, 0.5], ["P", "4i", 0.3664, 0, 0.7152], ["O", "4i", 0.239, 0, 0.5575], ["O", "4i", 0.303, 0, 0.9005], ["O", "8j", 0.0223, 0.2591, 0.3046]], "relaxed_in": "r²SCAN", "starting_structure": "a calculated one from the Open Quantum Materials Database"}, "ground_state": {"method": "r²SCAN", "program": "dft", "energy_above_hull_meV_per_atom": 0, "magnetic_order": "antiferromagnetic"}, "notes_on_the_results": {"notes": ["Holes: 2.73 mₑ along a, 4.80 along b and 370 normal to the ab plane, with a harmonic mean of 5.20. Their density-of-states mass, with all bands and valleys, is 6.83 mₑ. At the edge's own wavevector, the next band of its spin lies 0.31 eV lower. Among the states within 0.1 eV of the edge, that vertical distance falls to about 0.18 eV.", "The gap of these bands, 1.89 eV, is well under HSE06's, 3.29, so their edges may be other states than the real ones, or have other shapes.", "The magnetic cell is twice as large as the crystal's primitive cell. That folds the bands, so the next band can be the same one, brought from another wavevector.", "The remaining notes are on the crystal's structure and ground state.", "Without a U, the gap in r²SCAN of a compound with moments on an open d shell can be several times too narrow."], "on_the_method": {"known_error": "We have no test on magnets or on bands as narrow as its electrons' and holes', whose masses depend strongly on the functional, and whose real carriers often hop as small polarons."}}, "run_times": {"this_property": ["r²SCAN single point with band energies, 4 runs (24 atoms, 128 k-points, spin-polarised): from 48 s (bands at 101 k-points) to 97 s (bands at 320 k-points) on 16 vCPUs (Intel Xeon), summing to 4.8 min.", "BoltzTraP2, band interpolation and Boltzmann transport (24 atoms, 10 bands, 354 irreducible k-points): 5 s on 4 vCPUs (AMD EPYC).", "Together these used 77 vCPU-minutes."]}}